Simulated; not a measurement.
{"formula": "RbMgCl3·6H2O", "space_group": "C2/c", "property": "Bader charges", "method": {"name": "r²SCAN, with Bader's analysis of the density", "program": "our DFT code", "known_error": "In our tests on over 100 crystals, our DFT code's and VASP's mean charges of an element differed by 0.01 e in the median, and by about 0.3 e at most, in perchlorates, where our DFT code's match a calculation with all the electrons."}, "notes": ["A Bader charge is not an oxidation state: in a salt it's usually smaller, and in an alloy it also counts how the atoms share the space.", "Our own script averages the atoms' charges, and gives any maximum of the density on a bond between two like atoms of a non-metal or metalloid to those atoms.", "The remaining notes are on the crystal's structure and ground state.", "The gap in r²SCAN is typically 20 to 30% too narrow, by our tests."], "values": {"mean_charges_e": {"Rb": 0.87, "Mg": 1.79, "O": -1.28, "H": 0.62, "Cl": -0.79}, "mean_basin_volumes_Å3": {"Rb": 29.7, "Mg": 4.6, "O": 19.8, "H": 2.2, "Cl": 37.7}}, "structure": {"cell": {"a": 9.312, "b": 9.546, "c": 13.312, "beta": 90.13}, "sites": [["Rb", "4e", 0, 0.4989, 0.25], ["Mg", "4a", 0, 0, 0], ["O", "8f", 0.0888, 0.0112, 0.6413], ["O", "8f", 0.0938, 0.1879, 0.464], ["O", "8f", 0.1809, 0.1026, 0.9494], ["H", "8f", 0.0614, 0.2819, 0.4811], ["H", "8f", 0.1225, 0.0703, 0.1784], ["H", "8f", 0.135, 0.0923, 0.6717], ["H", "8f", 0.1529, 0.1983, 0.4043], ["H", "8f", 0.1951, 0.1528, 0.8865], ["H", "8f", 0.2237, 0.4212, 0.0259], ["Cl", "4b", 0, 0.5, 0], ["Cl", "8f", 0.2457, 0.2406, 0.254]], "relaxed_in": "r²SCAN", "starting_structure": "a calculated one from the Materials Project"}, "ground_state": {"method": "r²SCAN", "program": "our DFT code", "energy_above_hull_meV_per_atom": 0, "magnetic_order": "none"}, "notes_on_the_results": {"notes": ["The remaining notes are on the crystal's structure and ground state.", "The crystal's relaxation began in space group P1 with 46 atoms in the primitive cell, and ended within 0.03 Å of the higher symmetry of space group C2/c."]}, "run_times": {"this_property": ["Our DFT code, r²SCAN single point with Bader charges (46 atoms, 64 k-points): 18 s on 16 vCPUs (AMD EPYC)."]}}